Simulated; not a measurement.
{"formula": "SiNF", "space_group": "Pmn2_1", "property": "relaxed structure and formation energy", "method": {"name": "r²SCAN+rVV10", "program": "dft", "known_error": "On layered crystals in our tests, it missed measured formation enthalpies by 0.08 eV per atom and volumes by 1.9% on average; but in 131 F-rich crystals, r²SCAN+rVV10, mostly without a U, made every volume smaller than the measured one, by 6% on average. Its competing phases and elements may have used one too. Put on one zero, their energies agreed within 0.13 meV per atom in nine of ten, but about one magnetic run in fifty ended in another state."}, "notes": ["The hull is built from a list of measured and predicted phases of these elements, in the same method. Most of those were relaxed by a learned potential and then loosely by DFT, which in a few left the potential's cell as it was.", "The formation energy is relative to diamond Si, N₂ molecules and F₂ molecules.", "The gap in r²SCAN+rVV10 is typically 20 to 30% too narrow, by our tests."], "values": {"formation_energy_eV_per_atom": -2.214, "energy_above_hull_meV_per_atom": 13, "cohesive_energy_eV_per_atom": 5.71, "band_gap_eV": 5.93, "gap_is_direct": true, "least_direct_gap_eV": 5.93, "density_g_per_cm3": 3.01, "volume_Å3_per_atom": 11.22, "magnetic_order": "none", "dimensions_of_bonding": 2, "is_polar": true, "nearest_neighbours_Å": {"Si–F": 1.59, "Si–N": 1.72}, "neighbours": {"Si": "1 F at 1.59 Å and 3 N at 1.72 Å [SiFN₃ tetrahedron, angles 107 to 115°]", "N": "3 Si at 1.72 Å", "F": "1 Si at 1.59 Å"}, "shortest_distances_of_other_pairs_Å": {"Si–Si": 2.89}, "lowest_mixture_of_other_formulas": [{"formula": "Si3N4", "space_group": "P6_3/m", "share_of_atoms": 0.583, "formation_energy_eV_per_atom": -1.343, "structure_is_from": "the Materials Project"}, {"formula": "SiF4", "space_group": "I-43m", "share_of_atoms": 0.417, "formation_energy_eV_per_atom": -3.401, "structure_is_from": "the Materials Project"}], "energy_above_that_mixture_meV_per_atom": -14}, "structure": {"cell": {"a": 2.892, "b": 4.823, "c": 4.829}, "sites": [["Si", "2a", 0, 0.1114, 0], ["N", "2a", 0, 0.984, 0.3332], ["F", "2a", 0, 0.4399, 0.0243]], "relaxed_in": "r²SCAN+rVV10", "before_relaxation": {"source": "a calculated one from the Alexandria database", "space_group": "Pmn2_1", "cell": {"a": 2.915, "b": 5.483, "c": 4.837}, "sites": [["Si", "2a", 0, 0.1041, 0], ["N", "2a", 0, 0.974, 0.3278], ["F", "2a", 0, 0.394, 0.0445]]}}, "notes_on_the_results": {"notes": ["DFT reaches this structure both by itself and after a learned potential has taken the relaxation's first steps. No distortion of lower symmetry was looked for, except any that an order of spins or orbitals brings, so the crystal may be unstable against one.", "Through its 3 N and 1 F, Si shares corners with 6 Si (Si–N–Si 115 to 122°).", "The strongest bonds, judged by their lengths, form layers, and the shortest contact between those is F–F at 2.87 Å.", "The crystal lies 13 meV per atom above another structure of this formula, one from our own calculations in space group Pca2_1. That structure has a formation energy of −2.227 eV per atom and 11.3 Å³ per atom, and is listed with 12 atoms in its primitive cell. On its own mesh of k-points, that structure's gap is 6.2 eV in r²SCAN+rVV10.", "The relaxed crystal is itself among the listed phases, one from Alexandria.", "No moments survive from a start with parallel spins.", "The band gap is direct, at the zone-boundary point k = (0, 0.5, 0). Here k is in the reciprocal axes of the conventional cell."]}, "run_times": {"relaxation_and_ground_state": ["The learned potential PET-MAD, first guess at the structure, which DFT may not use (6 atoms): 13 s on 4 vCPUs (Intel Xeon).", "r²SCAN+rVV10 single point, 2 runs (6 atoms, 128 k-points, spin-polarised): 5 to 6 s each on 4 vCPUs (Intel Xeon 6975P-C).", "r²SCAN+rVV10 relaxation, 4 runs (6 atoms): from 3 s (90 k-points, 4 steps) to 14 s (576 k-points, 2 steps) on 4 vCPUs, summing to 32 s.", "r²SCAN+rVV10 single point with band energies, 2 runs (6 atoms, 128 k-points): 6 s (bands at 8 k-points) and 11 s (bands at 141 k-points) on 4 vCPUs (Intel Xeon Platinum 8488C).", "Together these used 4.9 vCPU-minutes."]}}